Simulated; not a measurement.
{"formula": "CrF4", "space_group": "P2_1/c", "property": "effective masses", "method": {"name": "r²SCAN+U+rVV10 without spin–orbit coupling or phonons, as the bare bands' conductivity masses, averaged over each edge's carriers at 300 K", "program": "The DFT code and BoltzTraP2 26.3.1"}, "notes": ["The layers lie in the bc plane.", "A carrier's mass is the harmonic mean over directions.", "The distance to the next band is the least at one k-point, among the states within 0.1 eV of the edge.", "A density-of-states mass is that of one band with both spins which would hold as many carriers.", "The moments are held in their order, which a real crystal may have lost at 300 K. Another order, even of nearly the same energy, can halve or double a heavy mass.", "These masses can depend strongly on the U, and with the same U two codes differed by a quarter in one of our tests. Real carriers in such a crystal may hop as small polarons, which are left out.", "Coordinates of k are in the reciprocal axes of the conventional cell.", "The remaining notes are on the crystal's structure and ground state.", "In our tests on five chlorides and bromides, the gap in r²SCAN with a U was up to 1.5 eV too narrow. We have tested no fluoride, whose gap may be several eV too narrow.", "r²SCAN+U+rVV10 can choose the wrong magnetic order, or give one to a crystal that really has none."], "caution": "Some of these results are doubtful; see the notes after them.", "values": {"electron_mass_mₑ": 5.6, "electron_masses_by_direction_mₑ": {"at 11° from a": 2.4, "along b": 16, "at 11° from the normal to the ab plane": 21}, "electron_mass_within_layers_mₑ": 14, "electron_density_of_states_mass_mₑ": 4.8, "effective_density_of_conduction_states_at_300_K_per_cm3": 2.6e+20, "conduction_bottom_at": "Γ", "distance_to_the_next_conduction_band_of_its_spin_eV": 0.04, "distance_to_the_conduction_bottom_of_the_other_spin_eV": 1.53, "hole_mass_mₑ": 18, "hole_masses_by_direction_mₑ": {"at 9° from c": 12, "along b": 18, "at 9° from the normal to the bc plane": 38}, "hole_mass_within_layers_mₑ": 14, "hole_density_of_states_mass_mₑ": 16, "effective_density_of_valence_states_at_300_K_per_cm3": 1.5e+21, "valence_top_at": "near k = (0.16, 0, 0.08)", "distance_to_the_next_valence_band_of_its_spin_eV": 0.0, "distance_to_the_valence_top_of_the_other_spin_eV": 1.65}, "structure": {"cell": {"a": 5.166, "b": 4.771, "c": 5.232, "beta": 116.81}, "sites": [["Cr", "2a", 0, 0, 0], ["F", "4e", 0.1148, 0.1883, 0.358], ["F", "4e", 0.3451, 0.6396, 0.6249]], "relaxed_in": "r²SCAN+U+rVV10 (U = 1 eV on Cr)", "starting_structure": "a calculated one from the Open Quantum Materials Database"}, "ground_state": {"method": "r²SCAN+U+rVV10", "program": "dft", "energy_above_hull_meV_per_atom": 40, "magnetic_order": "ferromagnetic", "kind_of_order_is_decided_in_this_method": false}, "notes_on_the_results": {"notes": ["The valence band comes within 0.02 eV of its top at Γ too.", "The gap of these bands, 0.79 eV, is well under HSE06's, 2.70, but HSE06 can overstate the gaps of such compounds, so either may be the nearer.", "The remaining notes are on the crystal's structure and ground state.", "The crystal lies 40 meV per atom above another structure of this formula, a measured one (COD 1535142) in space group C2/c.", "The magnetic order is undecided, since the lowest states are too close to rank with confidence.", "The gap depends on the order: in r²SCAN+U+rVV10 and on the same k-points, another state, with opposed spins and no net moment, has a gap that is 0.10 eV wider."], "on_the_method": {"known_error": "We have no test on magnets or on bands as narrow as its electrons' and holes', whose masses depend strongly on the functional and the U, and whose real carriers often hop as small polarons."}}, "run_times": {"this_property": ["r²SCAN+U+rVV10 single point with band energies, 6 runs (10 atoms, 336 k-points, spin-polarised): from 12 s (bands at 1 k-point) to 22 s (bands at 320 k-points) on 16 vCPUs, summing to 96 s.", "BoltzTraP2, band interpolation and Boltzmann transport (10 atoms, 4 bands, 512 irreducible k-points): 9 s on 4 vCPUs (AMD EPYC).", "Together these used 26 vCPU-minutes."]}}